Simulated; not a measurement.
{"formula": "La3Ag8Zn3", "space_group": "C2/m", "property": "orbital make-up of the electronic states", "method": {"name": "r²SCAN, with Löwdin's projections of the states", "program": "our DFT code", "known_error": "In our tests on 61 crystals, our DFT code and VASP agreed within 0.05 eV on a centre and 1 point on a share nine times in ten, but another choice of orbitals often changes a share by 10 to 60% of itself, and typically moves a centre by 0.1 eV, or by 0.3 for an early metal's d and 0.7 for a metal's p."}, "notes": ["Our DFT code projects the states on free atoms' orbitals, made orthogonal by Löwdin's method, and our own script averages over energy, so counts and shares are approximate.", "A shell's centre is the mean energy of the middle 80% of its filled states, over all its element's atoms, and its marks are the means around their 10% and 90% points. Its count includes its share of the bonds, so a formally empty shell has one too.", "In our tests against measurement (in arXiv:1505.05245 and arXiv:2007.11150), r²SCAN put the d states of Zn and Cd 1.6 to 3.2 eV too high.", "Energies are from the Fermi level, and states are counted down to −12 eV, or −17 for La 5d and Zn 3d. A shell may have gaps between its marks, so its centre is a mean and needn't be a level. Weight in a distant band can pull a mark far out, and the centre too.", "Densities of states are of both spins, and are converged to about 5%, except beside narrow peaks and in dips. Those at the Fermi level are averaged over about 0.1 eV, so beside a steep edge they take in its tail.", "The d shell of La is wide enough to take in part of the neighbours' states, so its weight in the filled states and at the Fermi level can be too high.", "The f shell of La is empty in the free atom, so its count is mixed in from other states, and its weight in the filled states and at the Fermi level depends much on the projection."], "caution": "Some of these results are doubtful; see the notes after them.", "structure": {"cell": {"a": 16.333, "b": 4.703, "c": 9.28, "beta": 123.66}, "sites": [["La", "2a", 0, 0, 0], ["La", "4i", 0.2954, 0, 0.2954], ["Ag", "4i", 0.1254, 0, 0.8349], ["Ag", "4i", 0.132, 0, 0.4158], ["Ag", "4i", 0.3375, 0, 0.9721], ["Ag", "4i", 0.4969, 0, 0.6804], ["Zn", "2c", 0, 0, 0.5], ["Zn", "4i", 0.334, 0, 0.6846]], "relaxed_in": "r²SCAN", "starting_structure": "a calculated one from the Alexandria database"}, "values": {"filled_shells": {"La 5d": {"electrons_per_atom": 2.5, "centre_eV": -2.2, "lower_mark_eV": -5.8, "upper_mark_eV": -0.2}, "La 4f": {"electrons_per_atom": 0.2, "centre_eV": -1.88, "lower_mark_eV": -5.6, "upper_mark_eV": -0.1}, "Ag 4d": {"electrons_per_atom": 9.8, "centre_eV": -5.09, "lower_mark_eV": -6.1, "upper_mark_eV": -4.1}, "Zn 3d": {"electrons_per_atom": 10.0, "centre_eV": -7.47, "lower_mark_eV": -7.6, "upper_mark_eV": -6.9}}, "states_at_the_fermi_level_per_eV_per_atom": 0.56, "mean_states_per_eV_per_atom_in_ranges_from_the_fermi_level": {"−1.5 to 0 eV": 0.4, "−0.3 to 0 eV": 0.53, "0 to 0.3 eV": 0.64, "0 to 1.5 eV": 0.67}, "shares_at_the_fermi_level_percent": {"La 5d": 49, "La 4f": 5, "Ag 4d": 5, "the rest": 41}, "states_at_the_fermi_level_per_eV_per_atom_of_its_element": {"La 5d": 1.28, "La 4f": 0.13, "Ag 4d": 0.045, "Zn 3d": 0.007}}, "ground_state": {"method": "r²SCAN", "program": "our DFT code", "energy_above_hull_meV_per_atom": 25, "magnetic_order": "none"}, "notes_on_the_results": {"notes": ["Within 1.5 eV of the Fermi level the density of states, per eV and atom and averaged over about 0.1 eV, is highest (1.72) at the upper end of that range. Within 1.5 eV of the Fermi level it is lowest (0.32) at −1.25 eV.", "The rest of the states lies in shells that aren't named, such as most elements' outer s, or in no orbital, as between the atoms. At the Fermi level it is so large that the named shells are a poor description. Most metals' empty p shells aren't projected on, so their neighbours' counts and shares take in part of that weight."]}, "run_times": {"this_property": ["Our DFT code, r²SCAN single point with density of states (14 atoms, 9×9×9 k-mesh, 16×16×16 k-mesh for the density of states): 5.4 min on 16 vCPUs (AMD EPYC)."]}}